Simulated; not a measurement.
{"formula": "Ba3V2O8", "space_group": "R-3m", "property": "the gap and the moments in a hybrid functional", "method": {"name": "a hybrid functional, starting from the crystal as relaxed in r²SCAN", "program": "dft", "settings": {"hybrid": "r2SCANh"}, "run_in": "r²SCANh", "as_run": ["The DFT code calculated the crystal as relaxed in r²SCAN, with no atom moved, in r²SCANh, which has 10% exact exchange at every range, with the rest of exchange and correlation from r²SCAN."], "in_general": "Bands and any moments are made self-consistent in the hybrid from the ground state's magnetic order, with atoms held and without spin–orbit coupling. The less a crystal screens, the more exact exchange it needs. In our tests against 125 nonmagnetic solids' measured gaps, HSE06 was mostly nearer where PBE0 gave under 5 eV, which averaged 0.5 too wide. PBE0 was nearer above. Beyond 6.5 eV both fell short. The DFT code gives the levels and the moments, and our own scripts find the band edges among them."}, "notes": ["The DFT code calculated the crystal as relaxed in r²SCAN, with no atom moved, in r²SCANh, which has 10% exact exchange at every range, with the rest of exchange and correlation from r²SCAN."], "structure": {"cell": {"a": 5.79, "c": 21.344}, "sites": [["Ba", "3a", 0, 0, 0], ["Ba", "6c", 0, 0, 0.2051], ["V", "6c", 0, 0, 0.4072], ["O", "6c", 0, 0, 0.3276], ["O", "18h", 0.161, 0.839, 0.5657]], "relaxed_in": "r²SCAN", "starting_structure": "a measured one from the Crystallography Open Database"}, "values": {"band_gap_by_r²SCANh_in_eV": 5.08}, "notes_on_the_results": {"notes": ["Band gap (r²SCANh): 5.08 eV, indirect, from the zone-boundary point k = (0, 0, 1.5) to the zone-boundary point k = (0.5, 0, 0.5). The least direct gap is 5.25 eV, at the zone-boundary point k = (0.5, 0, 0.5). r²SCAN's own gap is 4.19 eV, and its least direct gap is 4.35 eV. Here k is in the reciprocal axes of the conventional cell."]}, "run_times": {"this_calculation": ["r²SCANh single point with band energies (13 atoms, 25 k-points, bands at 4 k-points): 8 s on 16 vCPUs (AMD EPYC)."]}}